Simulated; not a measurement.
{"formula": "NbIr7", "space_group": "Fm-3m", "property": "Bader charges", "method": {"name": "r²SCAN, with Bader's analysis of the density", "program": "our DFT code", "known_error": "In our tests on over 100 crystals, our DFT code's and VASP's mean charges of an element differed by 0.01 e in the median, and by about 0.3 e at most, in perchlorates, where our DFT code's match a calculation with all the electrons."}, "notes": ["Sites are numbered by element in the order of the structure's list, and are given only where an element's atoms differ by 0.05 e or more.", "A Bader charge is not an oxidation state: in a salt it's usually smaller, and in an alloy it also counts how the atoms share the space.", "Our own script averages the atoms' charges, and gives any maximum of the density on a bond between two like atoms of a non-metal or metalloid to those atoms.", "Electrons between the atoms, as in an electride, count as an atom's unless the density has a maximum there.", "The values leave out spin–orbit coupling."], "structure": {"cell": {"a": 7.746}, "sites": [["Nb", "4a", 0, 0, 0], ["Ir", "4b", 0.5, 0.5, 0.5], ["Ir", "24d", 0, 0.25, 0.25]], "relaxed_in": "r²SCAN", "starting_structure": "a calculated one from the Alexandria database"}, "values": {"mean_charges_e": {"Nb": 1.62, "Ir": -0.23}, "charges_of_unlike_sites_e": {"Ir1": 0.02, "Ir2": -0.27}, "mean_basin_volumes_Å3": {"Nb": 10.9, "Ir": 15.0}}, "ground_state": {"method": "r²SCAN", "program": "our DFT code", "energy_above_hull_meV_per_atom": 43, "magnetic_order": "none"}, "run_times": {"this_property": ["Our DFT code, r²SCAN single point with Bader charges (8 atoms, 9×9×9 k-mesh): 7 s on 4 vCPUs (AMD EPYC)."]}}